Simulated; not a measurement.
{"formula": "CsPb2BiBr8", "space_group": "P2/m", "property": "relaxed structure and formation energy", "method": {"name": "r²SCAN+rVV10", "program": "dft"}, "notes": ["A learned potential took the relaxation's first steps, and DFT finished it. No distortion of lower symmetry was looked for, except any that an order of spins or orbitals brings, so the crystal may be unstable against one.", "The values with spin–orbit coupling rest on a further run, with no atom moved. All the others leave it out. In our tests on four compounds of Pb, formation energies lay 0.12 eV per atom below measured enthalpies on average without the coupling, and 0.03 below with it.", "The hull is built from a list of measured and predicted phases of these elements, in the same method. Most of those were relaxed by a learned potential and then loosely by DFT, which in a few left the potential's cell as it was.", "Without spin–orbit coupling, which lowers free atoms of Tl, Pb, Bi and Po, the cohesive energy is too high.", "A label such as Br1 counts that element's sites, in the structure's order.", "The formation energy is relative to bcc Cs, fcc Pb, rhombohedral Bi and solid Br₂.", "Our list of phases has no other structure of this formula, so none was compared.", "Without spin–orbit coupling, the gap in r²SCAN+rVV10 of a compound of Pb, Bi or Po can be far wider than the real one, as it is in PbTe and Bi₂Te₃.", "With spin–orbit coupling a gap in r²SCAN+rVV10 is usually too narrow, so it needn't be nearer the real one than the gap without."], "values": {"formation_energy_eV_per_atom": -1.082, "energy_above_hull_meV_per_atom": 91, "cohesive_energy_eV_per_atom": 2.86, "band_gap_eV": 2.56, "gap_is_direct": false, "least_direct_gap_eV": 2.73, "density_g_per_cm3": 5.04, "volume_Å3_per_atom": 38.28, "magnetic_order": "none", "formation_energy_with_spin_orbit_eV_per_atom": -1.004, "band_gap_with_spin_orbit_eV": 1.76, "least_direct_gap_with_spin_orbit_eV": 1.94, "dimensions_of_bonding": 3, "is_polar": false, "nearest_neighbours_Å": {"Bi–Br": 2.86, "Pb–Br": 2.96, "Cs–Br": 3.44}, "neighbours": {"Cs": "6 Br at 3.44 Å [CsBr₆ octahedron, angles 75 to 105°; 2 more Br at 4.46 Å]", "Pb": "6 Br (2 at 2.96, 2 at 3.01 and 2 at 3.20 Å) [PbBr₆ octahedron, angles 75 to 104°]", "Bi": "6 Br (4 at 2.86 and 2 at 2.91 Å) [BiBr₆ octahedron, angles 86 to 94°]", "Br1": "2 Pb at 2.96 Å (105° apart) and 1 Cs at 3.44 Å", "Br2": "1 Bi at 2.91 Å and 2 Pb at 3.20 Å", "Br3": "1 Bi at 2.86 Å, 1 Pb at 3.01 Å (Bi–Br–Pb 136°) and 1 Cs at 3.44 Å"}, "lowest_mixture_of_other_formulas": [{"formula": "PbBr2", "space_group": "Pnma", "share_of_atoms": 0.5, "formation_energy_eV_per_atom": -1.055, "structure_is_from": "the Materials Project"}, {"formula": "Cs3Bi2Br9", "space_group": "P6_3/mmc", "share_of_atoms": 0.389, "formation_energy_eV_per_atom": -1.427, "structure_is_by_analogy": true}, {"formula": "BiBr3", "space_group": "R-3", "share_of_atoms": 0.111, "formation_energy_eV_per_atom": -0.814, "structure_is_by_analogy": true}], "energy_above_that_mixture_meV_per_atom": 91}, "structure": {"cell": {"a": 6.974, "b": 9.379, "c": 7.022, "beta": 90.56}, "sites": [["Cs", "1a", 0, 0, 0], ["Pb", "2l", 0.5, 0.2502, 0.5], ["Bi", "1b", 0, 0.5, 0], ["Br", "2m", 0.2555, 0, 0.584], ["Br", "2n", 0.2306, 0.5, 0.6568], ["Br", "4o", 0.2635, 0.2917, 0.1427]], "relaxed_in": "r²SCAN+rVV10", "before_relaxation": {"source": "a calculated one from the Alexandria database", "space_group": "P2/m", "cell": {"a": 7.036, "b": 9.514, "c": 7.337, "beta": 91.08}, "sites": [["Cs", "1a", 0, 0, 0], ["Pb", "2l", 0.5, 0.2506, 0.5], ["Bi", "1b", 0, 0.5, 0], ["Br", "2m", 0.2684, 0, 0.6039], ["Br", "2n", 0.2388, 0.5, 0.6755], ["Br", "4o", 0.2525, 0.292, 0.1577]]}}, "notes_on_the_results": {"notes": ["Through its 6 Br, Pb shares edges with 2 Pb, and corners with 4 Bi. Through its 6 Br, Bi shares corners with 8 Pb. That count leaves out Cs.", "The Cs₃Bi₂Br₉ in the mixture lies 4 meV per atom below a measured form, which is in space group P-3m1 (COD 2106376).", "No moments survive from a start with parallel spins.", "The band gap is indirect, from the zone-boundary point k = (0, 0.5, 0) to the zone-boundary point k = (0.5, 0, 0). The least direct gap lies at the zone-boundary point k = (0.5, 0, 0). Here k is in the reciprocal axes of the conventional cell."], "on_the_method": {"known_error": "On compounds with a large volume per atom in our tests, it missed measured formation enthalpies by 0.06 eV per atom and volumes by 1.7% on average. Its competing phases and elements may have used any of our builds. Put on one zero, their energies agreed within 0.13 meV per atom in nine of ten, but about one magnetic run in fifty ended in another state."}}, "run_times": {"relaxation_and_ground_state": ["The learned potential PET-MAD, first guess at the structure, which DFT may not use (12 atoms): 16 s on 4 vCPUs (AMD EPYC).", "r²SCAN+rVV10 single point, 2 runs (12 atoms): 4 s (16 k-points) and 9 s (24 k-points, spin-polarised) on 4 vCPUs (AMD EPYC).", "r²SCAN+rVV10 relaxation, 2 runs (12 atoms): 10 s (24 k-points, 6 steps) and 10 s (96 k-points, 2 steps) on 16 vCPUs (Intel Xeon).", "r²SCAN+rVV10 single point with band energies, 2 runs (12 atoms, 24 k-points): 7 s (bands at 65 k-points) and 9 s (bands at 43 k-points) on 16 vCPUs.", "r²SCAN+rVV10+SOC single point with band energies, 2 runs (12 atoms, 16 k-points): 13 s (with a search for the band edges over many further k-points) and 15 s (bands at 12 k-points) on 16 vCPUs (Intel Xeon).", "Together these used 19 vCPU-minutes."]}}